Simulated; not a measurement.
{"formula": "TiCo2Pd", "space_group": "P4/mmm", "property": "relaxed structure and formation energy", "method": {"name": "r²SCAN", "program": "dft", "known_error": "On magnetic metals in our tests, it missed measured formation enthalpies by 0.08 eV per atom and volumes by 2% on average. Its competing phases and elements may have used any of our builds. Put on one zero, their energies agreed within 0.13 meV per atom in nine of ten, but about one magnetic run in fifty ended in another state."}, "notes": ["A learned potential took the relaxation's first steps, and DFT finished it. No distortion of lower symmetry was looked for, except any that an order of spins or orbitals brings, so the crystal may be unstable against one.", "The hull is built from a list of measured and predicted phases of these elements, in the same method. Most of those were relaxed by a learned potential and then loosely by DFT, which in a few left the potential's cell as it was.", "In our tests the cohesive energies of 22 transition metals missed by 0.4 eV per atom on average, and a compound carries its elements' errors in proportion.", "The states at the Fermi level are averaged over about 0.1 eV.", "The formation energy is relative to ω-Ti (lower in r²SCAN than its usual form), ferromagnetic fcc Co (lower in r²SCAN than its usual form) and fcc Pd (ferromagnetic in r²SCAN, unlike the real metal; the moments lower that metal by about 10 meV per Pd atom).", "Our list of phases has no other structure of this formula, so none was compared.", "r²SCAN puts the magnetic metals Cr, Fe and Co too low in energy beside many of their compounds, so one that has been made can seem unstable, most of all where that element is among its competing phases. In our tests, the formation energies of CoSb, Co₂P, Zr₂Co, HfCo₂, FeGe, FeSi and Cr₃Si lay about 0.1 to 0.2 eV per atom above measured ones, but those of Pt's alloys with Cr or Fe (CrPt₃, FePt, FePt₃ and Fe₃Pt) lay about as far below.", "r²SCAN can give a metal moments that are too large, or that the real one lacks, and can choose the wrong order."], "values": {"formation_energy_eV_per_atom": -0.295, "energy_above_hull_meV_per_atom": 60, "cohesive_energy_eV_per_atom": 4.85, "band_gap_eV": 0.0, "states_at_fermi_level_per_eV_per_atom": 0.48, "unenhanced_sommerfeld_coefficient_mJ_per_K2_per_mol_of_atoms": 1.14, "density_g_per_cm3": 8.79, "volume_Å3_per_atom": 12.85, "magnetic_order": "ferrimagnetic", "kind_of_order_is_decided_in_this_method": true, "net_moment_μB_per_formula_unit": 1.81, "dimensions_of_bonding": 3, "is_polar": false, "nearest_neighbours_Å": {"Co–Co": 2.6, "Ti–Pd": 2.6}, "neighbours": {"Ti": "4 Pd at 2.60 Å and 8 Co at 2.64 Å [cuboctahedron]", "Co": "4 Co at 2.60 Å, 4 Ti at 2.64 Å and 4 Pd at 2.64 Å [cuboctahedron]", "Pd": "4 Ti at 2.60 Å and 8 Co at 2.64 Å [cuboctahedron]"}, "shortest_distances_of_other_pairs_Å": {"Ti–Ti": 3.68, "Pd–Pd": 3.68}, "lowest_mixture_of_other_formulas": [{"formula": "TiCo", "space_group": "Pm-3m", "share_of_atoms": 0.333, "formation_energy_eV_per_atom": -0.408, "structure_is_from": "the Materials Project"}, {"formula": "TiPd3", "space_group": "P6_3/mmc", "share_of_atoms": 0.333, "formation_energy_eV_per_atom": -0.658, "structure_is_from": "the Materials Project"}, {"formula": "Co", "share_of_atoms": 0.333}], "energy_above_that_mixture_meV_per_atom": 60}, "structure": {"cell": {"a": 3.677, "c": 3.802}, "sites": [["Ti", "1a", 0, 0, 0], ["Co", "2e", 0, 0.5, 0.5], ["Pd", "1c", 0.5, 0.5, 0]], "relaxed_in": "r²SCAN", "before_relaxation": {"source": "a calculated one from the Alexandria database", "space_group": "P4/mmm", "cell": {"a": 3.732, "c": 3.707}, "sites": [["Ti", "1a", 0, 0, 0], ["Co", "2e", 0, 0.5, 0.5], ["Pd", "1c", 0.5, 0.5, 0]]}}, "run_times": {"relaxation_and_ground_state": ["The learned potential PET-OMat, first guess at the structure, which DFT may not use (4 atoms): 8 s on 4 vCPUs (Intel Xeon).", "r²SCAN single point (4 atoms, 180 k-points, spin-polarised): 7 s on 4 vCPUs (AMD EPYC).", "r²SCAN relaxation (4 atoms, 686 k-points, spin-polarised, 5 steps): 13 s on 4 vCPUs (AMD EPYC).", "r²SCAN relaxation, 2 runs (spin-polarised, 7 steps): 14 s (8 atoms, 7×7×7 k-mesh) and 19 s (4 atoms, 3,888 k-points) on 16 vCPUs (AMD EPYC).", "r²SCAN single point, 9 runs (light settings): from 6 s (4 atoms, 810 k-points) to 26 s (8 atoms, 432 k-points, spin-polarised) on 4 vCPUs (AMD EPYC), summing to 2.2 min.", "r²SCAN single point, 3 runs (8 atoms, spin-polarised): from 9 s to 20 s (both of those: 432 k-points, light settings) on 16 vCPUs (AMD EPYC), summing to 44 s.", "r²SCAN single point with band energies (4 atoms, 3,888 k-points, bands at 370 k-points, spin-polarised): 12 s on 16 vCPUs (AMD EPYC).", "Together these used 35 vCPU-minutes."]}}